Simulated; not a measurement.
{"formula": "TiVPt2", "space_group": "P4/mmm", "property": "electric field gradients and quadrupole couplings", "method": {"name": "r²SCAN", "program": "our DFT code", "known_error": "In our tests on 74 crystals, none a known magnet or with a U, 83 quadrupole couplings lay typically 10% from the measured ones, but small ones can be far off, and in four salts with nearly degenerate d orbitals Fe's Mössbauer splittings were mostly 1.6 to 3 times too large."}, "notes": ["The gradients are for atoms at rest. Vzz is the tensor's principal value of largest size. A coupling is the size of eQVzz/h, for the isotope's tabulated quadrupole moment Q (Stone, IAEA, INDC(NDS)-0833, 2021). The gradients are calculated with harder PAW data than usual, which can change the gradients at elements other than Pt by about a tenth.", "Spin–orbit coupling is left out, which can move the gradients at and beside Pt. In our tests it moved some heavy elements' by next to nothing, and Bi's in Bi₂Se₃ by over half.", "The gradient at Pt is what is left of large parts that cancel. In our repeats of gradients over 0.3 × 10²¹ V/m² that passed our other checks, our DFT code's and VASP's sizes differed by over a quarter at 3 of 36 sites of Pd and 12 of 55 of Pt.", "The gradients are those of the magnetic state, whose order, uneven filling of the orbitals or slight distortion can give a site a gradient or an asymmetry that the structure's symmetry forbids. Where it makes a site's atoms differ, the largest is given. An NQR line leaves out the hyperfine field of that order, which would split it.", "The remaining notes are on the crystal's structure and ground state.", "r²SCAN can give a metal moments that are too large, or that the real one lacks, and can choose the wrong order."], "caution": "Some of these results are doubtful; see the notes after them.", "structure": {"cell": {"a": 2.764, "c": 7.759}, "sites": [["Ti", "1a", 0, 0, 0], ["V", "1b", 0, 0, 0.5], ["Pt", "2h", 0.5, 0.5, 0.2545]], "relaxed_in": "r²SCAN", "starting_structure": "a calculated one from the Alexandria database"}, "values": {"sites": {"Ti": {"Vzz_1e21_V_per_m2": 0.19, "asymmetry": 0.94, "isotope": "49Ti", "quadrupole_coupling_size_MHz": 1.13, "highest_NQR_line_MHz": 0.22}, "V": {"Vzz_1e21_V_per_m2": -2.55, "asymmetry": 0.3, "isotope": "51V", "quadrupole_coupling_size_MHz": 3.21, "highest_NQR_line_MHz": 0.681}}}, "ground_state": {"method": "r²SCAN", "program": "our DFT code", "energy_above_hull_meV_per_atom": 49, "magnetic_order": "ferrimagnetic"}, "notes_on_the_results": {"notes": ["By Löwdin's projections, Pt's d orbitals hold 8.89 electrons, and dxy + dx²−y² − (dxz + dyz)/2 − dz² is −0.02, with z along the axis of Vzz. These counts move charge from anions to cations, so they compare only between sites with like neighbours, and to about 0.03 electron. A positive imbalance makes Vzz more positive, but uneven p orbitals, which aren't counted, often outweigh it.", "At Ti and V, a coarser mesh of k-points may change the gradient by up to a quarter, or by 0.04 × 10²¹ V/m² where it is small.", "Where the asymmetry is near 1, Vzz's sign and axis say little.", "The remaining notes are on the crystal's structure and ground state.", "In its magnetic order, a distortion strains the crystal by up to 0.3%, which is averaged out in the structure that is given."]}, "run_times": {"this_property": ["Our DFT code, r²SCAN single point with electric field gradients, 2 runs (8 atoms, spin-polarised, 800 eV cutoff): 2.9 min (1,536 k-points) and 5.4 min (3,344 k-points) on 16 vCPUs (Intel Xeon).", "Our DFT code, r²SCAN single point (8 atoms, 2,592 k-points, spin-polarised): 1.8 min on 16 vCPUs (AMD EPYC).", "Together these used 2.7 vCPU-hours."]}}